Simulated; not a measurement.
{"series": "recombinative desorption, as the cover of the other sites changes (reaction: H* + H* → H₂(g); crystal: Si₀.₂₅Ge₀.₇₅; face: (001)-2×1; strain: that of growth on Si; at the two atoms of one dimer (Si–H and Si–H))", "what_changes": "the cover of the other sites", "about": "These values are gathered from the members' own records, and the series may have further members that aren't given here. A pair of members is compared in the methods that have both. The methods disagree on it if two put it in opposite orders, each by more than any stated margin, and it's otherwise too close to tell if one is within that margin. Signs are counted likewise. A percentage is null where the mean size is within the margin. Agreement between methods doesn't show that they're right.", "quantities": [{"quantity": "the barrier from the lowest earlier minimum on the surface to the saddle, in eV", "methods_and_checks": [{"for": ["H"], "about": "Plane-wave PAW DFT on slabs in the DFT code, with no zero-point terms. A learned potential proposed the structures, r²SCAN+rVV10 converged them, and any other method is a single point on those. This sort of step missed our check against measurements. Against 6 measured barriers to the desorption of H₂ from Si, Ge and diamond, and of HCl and HBr from Ge, with zero-point terms added and the lowest of our mechanisms for each, r²SCAN+rVV10 was off by 0.33 eV on average (15% of their mean size), and too high in 4. On the same structures the error was 0.34 eV (15%) in HSE06-D3(BJ), 0.43 eV (19%) in rev-vdW-DF2, 0.49 eV (21%) in RPBE. Of 8 differences over 0.3 eV between those cases, r²SCAN+rVV10 had the right sign in 8, and was off by 0.63 eV (39%) on average. Most of the references rest on desorption peaks with an assumed prefactor, and are uncertain by about 15%. The largest misses, on diamond, are each for one mechanism. RPBE has no dispersion term, so can put a state that dispersion binds, as it does a large adsorbed molecule, far too high. The methods' agreement is therefore also counted without it. A value “on a cluster” is a hybrid's on the slab, corrected to the named method on a cluster that is cut from it, and so isn't independent of that hybrid's."}, {"for": ["none"], "about": "Plane-wave PAW DFT on slabs in the DFT code, with no zero-point terms. A learned potential proposed the structures, r²SCAN+rVV10 converged them, and any other method is a single point on those. This sort of step missed our check against measurements. Against 6 measured barriers to the desorption of H₂ from Si, Ge and diamond, and of HCl and HBr from Ge, with zero-point terms added and the lowest of our mechanisms for each, r²SCAN+rVV10 was off by 0.33 eV on average (15% of their mean size), and too high in 4. On the same structures the error was 0.34 eV (15%) in HSE06-D3(BJ), 0.43 eV (19%) in rev-vdW-DF2, 0.49 eV (21%) in RPBE. Of 8 differences over 0.3 eV between those cases, r²SCAN+rVV10 had the right sign in 8, and was off by 0.63 eV (39%) on average. Most of the references rest on desorption peaks with an assumed prefactor, and are uncertain by about 15%. The largest misses, on diamond, are each for one mechanism. RPBE has no dispersion term, so can put a state that dispersion binds, as it does a large adsorbed molecule, far too high. The methods' agreement is therefore also counted without it."}], "members": [{"member": "H", "r²SCAN+rVV10": 2.67, "HSE06-D3(BJ)": 2.63, "rev-vdW-DF2": 2.45, "RPBE": 2.47, "ωB97M-V on a cluster": 2.87}, {"member": "none", "r²SCAN+rVV10": 2.46, "HSE06-D3(BJ)": 2.42, "rev-vdW-DF2": 2.26, "RPBE": 2.27}], "agreement": {"margin": 0.03, "all methods but RPBE and ωB97M-V on a cluster": {"on_each_member's_sign": {"agree": 2, "disagree": 0}, "on_each_pair's_order": {"agree": 1, "disagree": 0}}, "all methods": {"on_each_member's_sign": {"agree": 2, "disagree": 0}, "on_each_pair's_order": {"agree": 1, "disagree": 0}}, "HSE06-D3(BJ) against r²SCAN+rVV10": {"on_each_member's_sign": {"agree": 2, "disagree": 0}, "on_each_pair's_order": {"agree": 1, "disagree": 0}, "mean_difference": -0.04, "mean_absolute_difference_as_percent_of_the_mean_size": 1.6, "mean_absolute_difference_in_changes_between_members_as_percent_of_their_mean_size": 0.0}, "rev-vdW-DF2 against r²SCAN+rVV10": {"on_each_member's_sign": {"agree": 2, "disagree": 0}, "on_each_pair's_order": {"agree": 1, "disagree": 0}, "mean_difference": -0.21, "mean_absolute_difference_as_percent_of_the_mean_size": 8.2, "mean_absolute_difference_in_changes_between_members_as_percent_of_their_mean_size": 9.5}, "RPBE against r²SCAN+rVV10": {"on_each_member's_sign": {"agree": 2, "disagree": 0}, "on_each_pair's_order": {"agree": 1, "disagree": 0}, "mean_difference": -0.195, "mean_absolute_difference_as_percent_of_the_mean_size": 7.6, "mean_absolute_difference_in_changes_between_members_as_percent_of_their_mean_size": 4.8}}}, {"quantity": "the largest rise on the whole way from the reactants to the products, any desorption included, in eV", "methods_and_checks": [{"for": ["H"], "about": "Plane-wave PAW DFT on slabs in the DFT code, with no zero-point terms. A learned potential proposed the structures, r²SCAN+rVV10 converged them, and any other method is a single point on those. This sort of step missed our check against measurements. Against 6 measured barriers to the desorption of H₂ from Si, Ge and diamond, and of HCl and HBr from Ge, with zero-point terms added and the lowest of our mechanisms for each, r²SCAN+rVV10 was off by 0.33 eV on average (15% of their mean size), and too high in 4. On the same structures the error was 0.34 eV (15%) in HSE06-D3(BJ), 0.43 eV (19%) in rev-vdW-DF2, 0.49 eV (21%) in RPBE. Of 8 differences over 0.3 eV between those cases, r²SCAN+rVV10 had the right sign in 8, and was off by 0.63 eV (39%) on average. Most of the references rest on desorption peaks with an assumed prefactor, and are uncertain by about 15%. The largest misses, on diamond, are each for one mechanism. RPBE has no dispersion term, so can put a state that dispersion binds, as it does a large adsorbed molecule, far too high. The methods' agreement is therefore also counted without it. A value “on a cluster” is a hybrid's on the slab, corrected to the named method on a cluster that is cut from it, and so isn't independent of that hybrid's."}, {"for": ["none"], "about": "Plane-wave PAW DFT on slabs in the DFT code, with no zero-point terms. A learned potential proposed the structures, r²SCAN+rVV10 converged them, and any other method is a single point on those. This sort of step missed our check against measurements. Against 6 measured barriers to the desorption of H₂ from Si, Ge and diamond, and of HCl and HBr from Ge, with zero-point terms added and the lowest of our mechanisms for each, r²SCAN+rVV10 was off by 0.33 eV on average (15% of their mean size), and too high in 4. On the same structures the error was 0.34 eV (15%) in HSE06-D3(BJ), 0.43 eV (19%) in rev-vdW-DF2, 0.49 eV (21%) in RPBE. Of 8 differences over 0.3 eV between those cases, r²SCAN+rVV10 had the right sign in 8, and was off by 0.63 eV (39%) on average. Most of the references rest on desorption peaks with an assumed prefactor, and are uncertain by about 15%. The largest misses, on diamond, are each for one mechanism. RPBE has no dispersion term, so can put a state that dispersion binds, as it does a large adsorbed molecule, far too high. The methods' agreement is therefore also counted without it."}], "members": [{"member": "H", "r²SCAN+rVV10": 2.67, "HSE06-D3(BJ)": 2.63, "rev-vdW-DF2": 2.45, "RPBE": 2.47, "ωB97M-V on a cluster": 2.87}, {"member": "none", "r²SCAN+rVV10": 2.46, "HSE06-D3(BJ)": 2.42, "rev-vdW-DF2": 2.26, "RPBE": 2.27}], "agreement": {"margin": 0.03, "all methods but RPBE and ωB97M-V on a cluster": {"on_each_member's_sign": {"agree": 2, "disagree": 0}, "on_each_pair's_order": {"agree": 1, "disagree": 0}}, "all methods": {"on_each_member's_sign": {"agree": 2, "disagree": 0}, "on_each_pair's_order": {"agree": 1, "disagree": 0}}, "HSE06-D3(BJ) against r²SCAN+rVV10": {"on_each_member's_sign": {"agree": 2, "disagree": 0}, "on_each_pair's_order": {"agree": 1, "disagree": 0}, "mean_difference": -0.04, "mean_absolute_difference_as_percent_of_the_mean_size": 1.6, "mean_absolute_difference_in_changes_between_members_as_percent_of_their_mean_size": 0.0}, "rev-vdW-DF2 against r²SCAN+rVV10": {"on_each_member's_sign": {"agree": 2, "disagree": 0}, "on_each_pair's_order": {"agree": 1, "disagree": 0}, "mean_difference": -0.21, "mean_absolute_difference_as_percent_of_the_mean_size": 8.2, "mean_absolute_difference_in_changes_between_members_as_percent_of_their_mean_size": 9.5}, "RPBE against r²SCAN+rVV10": {"on_each_member's_sign": {"agree": 2, "disagree": 0}, "on_each_pair's_order": {"agree": 1, "disagree": 0}, "mean_difference": -0.195, "mean_absolute_difference_as_percent_of_the_mean_size": 7.6, "mean_absolute_difference_in_changes_between_members_as_percent_of_their_mean_size": 4.8}}}, {"quantity": "the reaction energy, in eV", "methods_and_checks": [{"for": ["H"], "about": "Plane-wave PAW DFT on slabs in the DFT code, with no zero-point terms. A learned potential proposed the structures, r²SCAN+rVV10 converged them, and any other method is a single point on those. This sort of step missed our check against measurements. Against 6 measured barriers to the desorption of H₂ from Si, Ge and diamond, and of HCl and HBr from Ge, with zero-point terms added and the lowest of our mechanisms for each, r²SCAN+rVV10 was off by 0.33 eV on average (15% of their mean size), and too high in 4. On the same structures the error was 0.34 eV (15%) in HSE06-D3(BJ), 0.43 eV (19%) in rev-vdW-DF2, 0.49 eV (21%) in RPBE. Of 8 differences over 0.3 eV between those cases, r²SCAN+rVV10 had the right sign in 8, and was off by 0.63 eV (39%) on average. Most of the references rest on desorption peaks with an assumed prefactor, and are uncertain by about 15%. The largest misses, on diamond, are each for one mechanism. RPBE has no dispersion term, so can put a state that dispersion binds, as it does a large adsorbed molecule, far too high. The methods' agreement is therefore also counted without it. A value “on a cluster” is a hybrid's on the slab, corrected to the named method on a cluster that is cut from it, and so isn't independent of that hybrid's."}, {"for": ["none"], "about": "Plane-wave PAW DFT on slabs in the DFT code, with no zero-point terms. A learned potential proposed the structures, r²SCAN+rVV10 converged them, and any other method is a single point on those. This sort of step missed our check against measurements. Against 6 measured barriers to the desorption of H₂ from Si, Ge and diamond, and of HCl and HBr from Ge, with zero-point terms added and the lowest of our mechanisms for each, r²SCAN+rVV10 was off by 0.33 eV on average (15% of their mean size), and too high in 4. On the same structures the error was 0.34 eV (15%) in HSE06-D3(BJ), 0.43 eV (19%) in rev-vdW-DF2, 0.49 eV (21%) in RPBE. Of 8 differences over 0.3 eV between those cases, r²SCAN+rVV10 had the right sign in 8, and was off by 0.63 eV (39%) on average. Most of the references rest on desorption peaks with an assumed prefactor, and are uncertain by about 15%. The largest misses, on diamond, are each for one mechanism. RPBE has no dispersion term, so can put a state that dispersion binds, as it does a large adsorbed molecule, far too high. The methods' agreement is therefore also counted without it."}], "members": [{"member": "H", "r²SCAN+rVV10": 2.17, "HSE06-D3(BJ)": 2.15, "rev-vdW-DF2": 1.83, "RPBE": 1.7, "ωB97M-V on a cluster": 2.26}, {"member": "none", "r²SCAN+rVV10": 2.0, "HSE06-D3(BJ)": 1.95, "rev-vdW-DF2": 1.66, "RPBE": 1.51}], "agreement": {"margin": 0.03, "all methods but RPBE and ωB97M-V on a cluster": {"on_each_member's_sign": {"agree": 2, "disagree": 0}, "on_each_pair's_order": {"agree": 1, "disagree": 0}}, "all methods": {"on_each_member's_sign": {"agree": 2, "disagree": 0}, "on_each_pair's_order": {"agree": 1, "disagree": 0}}, "HSE06-D3(BJ) against r²SCAN+rVV10": {"on_each_member's_sign": {"agree": 2, "disagree": 0}, "on_each_pair's_order": {"agree": 1, "disagree": 0}, "mean_difference": -0.035, "mean_absolute_difference_as_percent_of_the_mean_size": 1.7, "mean_absolute_difference_in_changes_between_members_as_percent_of_their_mean_size": 17.6}, "rev-vdW-DF2 against r²SCAN+rVV10": {"on_each_member's_sign": {"agree": 2, "disagree": 0}, "on_each_pair's_order": {"agree": 1, "disagree": 0}, "mean_difference": -0.34, "mean_absolute_difference_as_percent_of_the_mean_size": 16.3, "mean_absolute_difference_in_changes_between_members_as_percent_of_their_mean_size": 0.0}, "RPBE against r²SCAN+rVV10": {"on_each_member's_sign": {"agree": 2, "disagree": 0}, "on_each_pair's_order": {"agree": 1, "disagree": 0}, "mean_difference": -0.48, "mean_absolute_difference_as_percent_of_the_mean_size": 23.0, "mean_absolute_difference_in_changes_between_members_as_percent_of_their_mean_size": 11.8}}}]}